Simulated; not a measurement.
{"formula": "Pd3Zn2Al", "space_group": "Cmmm", "property": "orbital make-up of the electronic states", "method": {"name": "r²SCAN, with Löwdin's projections of the states", "program": "our DFT code", "known_error": "In our tests on 61 crystals, our DFT code and VASP agreed within 0.05 eV on a centre and 1 point on a share nine times in ten, but another choice of orbitals often changes a share by 10 to 60% of itself, and typically moves a centre by 0.1 eV, or by 0.3 for an early metal's d and 0.7 for a metal's p."}, "notes": ["Our DFT code projects the states on free atoms' orbitals, made orthogonal by Löwdin's method, and our own script averages over energy, so counts and shares are approximate.", "A shell's centre is the mean energy of the middle 80% of its filled states, over all its element's atoms, and its marks are the means around their 10% and 90% points. Its count includes its share of the bonds, so a formally empty shell has one too.", "In our tests against measurement (in arXiv:1505.05245 and arXiv:2007.11150), r²SCAN put the d states of Zn and Cd 1.6 to 3.2 eV too high.", "Energies are from the Fermi level, and states are counted down to −12 eV, or −17 for Zn 3d and Al 3p. A shell may have gaps between its marks, so its centre is a mean and needn't be a level. Weight in a distant band can pull a mark far out, and the centre too.", "Densities of states are of both spins, and are converged to about 5%, except beside narrow peaks and in dips. Those at the Fermi level are averaged over about 0.1 eV, so beside a steep edge they take in its tail."], "caution": "Some of these results are doubtful; see the notes after them.", "structure": {"cell": {"a": 4.26, "b": 12.792, "c": 6.172}, "sites": [["Pd", "4k", 0, 0, 0.2522], ["Pd", "8n", 0, 0.3314, 0.2562], ["Zn", "2b", 0.5, 0, 0], ["Zn", "2c", 0.5, 0, 0.5], ["Zn", "4i", 0, 0.1666, 0], ["Al", "4j", 0, 0.1648, 0.5]], "relaxed_in": "r²SCAN", "starting_structure": "a calculated one from the Alexandria database"}, "values": {"filled_shells": {"Pd 4d": {"electrons_per_atom": 9.5, "centre_eV": -3.63, "lower_mark_eV": -5.8, "upper_mark_eV": -2.2}, "Zn 3d": {"electrons_per_atom": 10.0, "centre_eV": -7.6, "lower_mark_eV": -7.9, "upper_mark_eV": -6.7}, "Al 3p": {"electrons_per_atom": 2.4, "centre_eV": -4.1, "lower_mark_eV": -7.6, "upper_mark_eV": -0.5}}, "states_at_the_fermi_level_per_eV_per_atom": 0.36, "mean_states_per_eV_per_atom_in_ranges_from_the_fermi_level": {"−1.5 to 0 eV": 0.27, "−0.3 to 0 eV": 0.39, "0 to 0.3 eV": 0.34, "0 to 1.5 eV": 0.28}, "shares_at_the_fermi_level_percent": {"Pd 4d": 34, "Al 3p": 20, "Zn 3d": 1, "the rest": 45}, "states_at_the_fermi_level_per_eV_per_atom_of_its_element": {"Pd 4d": 0.25, "Zn 3d": 0.008, "Al 3p": 0.44}}, "ground_state": {"method": "r²SCAN", "program": "our DFT code", "energy_above_hull_meV_per_atom": 8, "magnetic_order": "none"}, "notes_on_the_results": {"notes": ["Within 1.5 eV of the Fermi level the density of states, per eV and atom and averaged over about 0.1 eV, is highest (0.44) at −0.35 eV. Within 1.5 eV of the Fermi level it is lowest (0.15) at −1.15 eV.", "The rest of the states lies in shells that aren't named, such as most elements' outer s, or in no orbital, as between the atoms. At the Fermi level it is so large that the named shells are a poor description. Most metals' empty p shells aren't projected on, so their neighbours' counts and shares take in part of that weight."]}, "run_times": {"this_property": ["Our DFT code, r²SCAN single point with density of states (12 atoms, 486 k-points, 2,816-point k-mesh for the density of states): 40 s on 16 vCPUs (AMD EPYC)."]}}